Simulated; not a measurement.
{"formula": "Cd8Te7Se", "space_group": "F-43m", "property": "surface energy and band edges", "of": {"face": "(1 1 0)", "terminations": ["Cd4Te4, with Cd4Te3Se at 2.29 Å beneath it as cut", "Cd4Te3Se, with Cd4Te4 at 2.29 Å beneath it as cut"]}, "method": {"name": "r²SCAN+rVV10 on a slab, with HSE06 for the band edges that are marked so", "program": "dft", "known_error": "In our tests on ten faces, ionisation energies were on average 0.4 eV off in HSE06 and 0.8 in r²SCAN, and up to 1.1 and 1.7 too low (MgO), and seven faces' affinities 0.3 and 0.4 eV off on average, and up to 0.9 and 1.2; the surface energy is untested."}, "notes": ["The cut breaks 5.9 Cd–Te (2.81 to 2.83 Å) and 0.8 Cd–Se (2.69 Å) bonds per nm², for the two new faces together.", "The slab's two sides differ, so its energy and stress are their means, and any pair of numbers is in the order of the terminations.", "The slab is bare and stoichiometric. A learned potential (PET-OMat) chose its cut and starting positions, from which r²SCAN+rVV10 relaxed it, with its middle held. A reconstruction may have been missed.", "The remaining notes are on the crystal's structure and ground state.", "Without spin–orbit coupling, a narrow gap in r²SCAN+rVV10 of a compound of Sb, Te, Hg or Tl can be too wide as well as too narrow.", "With spin–orbit coupling a gap in r²SCAN+rVV10 is usually too narrow, so it needn't be nearer the real one than the gap without."], "caution": "The crystal's structure or ground state is in some doubt; see the notes after the results.", "structure": {"cell": {"a": 12.931}, "sites": [["Cd", "16e", 0.1254, 0.1254, 0.1254], ["Cd", "16e", 0.6201, 0.6201, 0.6201], ["Te", "4a", 0, 0, 0], ["Te", "24g", 0.5011, 0.25, 0.25], ["Se", "4b", 0.5, 0.5, 0.5]], "relaxed_in": "r²SCAN+rVV10", "starting_structure": "an ordered model of a disordered alloy, made by putting other elements into a structure from the Materials Project or the Crystallography Open Database and relaxing it with the learned potential PET-OMat", "slab": {"atoms": 80, "thickness_A": 22.9, "surface_cell": {"a": 9.14, "b": 12.93, "gamma": 90.0}}}, "values": {"mean_surface_energy_J_per_m2": 0.37, "ionisation_energy_eV": [5.56, 5.53], "electron_affinity_eV": [4.58, 4.55], "ionisation_energy_hse06_eV": [5.79, 5.76], "electron_affinity_hse06_eV": [4.39, 4.36], "mean_tensile_surface_stress_averaged_over_directions_N_per_m": 0.3, "outer_atoms_move_out_from_slab_middle_A": [{"Cd": {"least": -0.71, "greatest": -0.56}, "Te": 0.24}, {"Te": {"least": 0.21, "greatest": 0.34}, "Cd": -0.57, "Se": -0.04}]}, "ground_state": {"method": "r²SCAN+rVV10", "program": "dft", "energy_above_hull_meV_per_atom": 7, "magnetic_order": "none"}, "notes_on_the_results": {"notes": ["The values leave out spin–orbit coupling, which takes the crystal's gap from 0.98 to 0.73 eV, and can move both band edges.", "Another cut of this face gives 0.45 J/m².", "The remaining notes are on the crystal's structure and ground state.", "The ground state's band edges weren't searched for again with spin–orbit coupling, so its gap with that may be too wide."]}, "run_times": {"this_property": ["The learned potential PET-OMat, first guess at the structure, which DFT may not use (16 atoms): 8 s on 4 vCPUs (Intel Xeon).", "The learned potential PET-OMat, screening and relaxations of candidate slabs, 4 runs (at most 128 atoms): from 54 s (1 face) to 2.8 min (7 faces) on 16 vCPUs, summing to 7.4 min.", "r²SCAN+rVV10 single point, 26 runs: from 23 s (32 atoms, 4 k-points, cell with vacuum) to 11 min (96 atoms, 20 k-points, cell with vacuum) on 16 vCPUs (AMD EPYC), summing to 98 min.", "r²SCAN+rVV10 single point, 5 runs: from 71 s (16 atoms, 72 k-points) to 5.3 min (48 atoms, 12 k-points, cell with vacuum) on 4 vCPUs, summing to 12 min.", "r²SCAN+rVV10 single point, 2 runs (cell with vacuum): 6 s (64 atoms, 6 k-points) and 6 s (48 atoms, 12 k-points) on one H100 GPU.", "r²SCAN+rVV10 relaxation in a fixed cell, 2 runs (cell with vacuum): 6 s (48 atoms, 6 k-points, 4 steps) and 8 s (64 atoms, 4 k-points, 6 steps) on one H100 GPU.", "r²SCAN+rVV10 relaxation in a fixed cell, 8 runs (cell with vacuum): from 57 s (32 atoms, 9 k-points, 6 steps) to 5.4 min (96 atoms, 4 k-points, 8 steps) on 16 vCPUs, summing to 27 min.", "r²SCAN+rVV10 single point with band energies, 5 runs (cell with vacuum): from 2.3 min (48 atoms, 16 k-points, bands at 12 k-points) to 11 min (80 atoms, 12 k-points, bands at 12 k-points) on 16 vCPUs (AMD EPYC), summing to 37 min.", "r²SCAN+rVV10 single point with band energies, 2 runs (16 atoms, bands at 1 k-point): 12 s (3×3×3 k-mesh) and 19 s (4×4×4 k-mesh) on 4 vCPUs (AMD EPYC).", "HSE06 single point (16 atoms, 3×3×3 k-mesh): 41 s on 16 vCPUs (AMD EPYC).", "HSE06 single point, 3 runs (4 k-points, cell with vacuum): from 23 min (48 atoms) to 4.7 h (64 atoms) on 32 vCPUs, summing to 6.0 h.", "HSE06 single point (32 atoms, 4 k-points, cell with vacuum): 37 min on 16 vCPUs (AMD EPYC).", "HSE06 single point, out of memory (64 atoms, 4 k-points, cell with vacuum): 21 s on 16 vCPUs (AMD EPYC).", "Together these used 250 vCPU-hours and 27 s of an H100.", "These runs were for 8 cuts of its faces together."]}}